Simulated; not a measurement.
{"property": "migration barrier, by several methods", "host": "HfO2", "host_structure": "monoclinic", "defect": "interstitial V", "charge": 2, "unpaired_electrons": 3, "definition": "The highest point of the lowest path that was found on which the guest can travel without end in at least one direction, counted from the defect's lowest form (a form is a relaxed local minimum), at a fixed charge and spin. As for diffusion in equilibrium, the path needn't pass through that form, though a guest that starts there has to get out of it first. The guest may take a host atom's site while that atom stays beside it (within 3.3 Å for the lowest form, unless the path has a lower one, and about 4.7 Å on the way, or 0.3 Å more in the larger cell). It leaves out the energy to form the defect, and any trapping at others. That path is r²SCAN's, for travel along [1 0 1]. A rough first look in r²SCAN tried the charges +5, +4, +3 and +2. This one was taken as the lowest of those over part of the gap. It needn't be the stable one at a given Fermi level.", "in_every_method": "The structures are r²SCAN's, in fixed supercells on the host's r²SCAN lattice, and the other methods' values are at those. A method shares the doubts of those that it builds on. There is no zero-point, thermal or spin–orbit term, and the two functionals have no added dispersion term. The number of unpaired electrons is held. A charged cell has a uniform background, and no correction, which would nearly cancel in a barrier.", "check_against_measurements": "The only measured barriers of interstitials in oxides were of H, Li and He in TiO₂, SnO₂ and In₂O₃. The methods agreed far better with each other than with those. The search can miss a lower form or path, which no later method would mend, and a measured barrier can include trapping or be along a harder direction.", "methods": [{"method": "r²SCAN", "program": "dft", "how": "Plane-wave PAW DFT, on the host's r²SCAN lattice, with the supercell fixed and all atoms free. Forms were relaxed from many starts and joined by climbing-image elastic bands, in r²SCAN at 420 eV, in 96 sites with one mean-value k-point. The search then went on from its low forms and hops in 240 sites with the Γ point. In all it took 232 relaxations and 119 bands in r²SCAN. r²SCAN's barrier is from single points on the deciding structures, at 520 eV with one mean-value k-point. Those runs were made earlier, and aren't among the times below.", "known_error": "It missed 5 measured barriers in oxides by 0.42 eV on average (at worst 1.16 too low).", "barrier_eV": 2.61}, {"method": "HSE06", "program": "dft", "how": "r²SCAN's value, plus the change from r²SCAN to HSE06 in self-consistent single points, in 96 sites at 520 eV with one mean-value k-point.", "known_error": "It missed 5 measured barriers in oxides by 0.44 eV on average (at worst 1.17 too low).", "barrier_eV": 2.62}, {"method": "RPA+ on r²SCAN's orbitals", "program": "dft", "how": "r²SCAN's value, plus the change from r²SCAN to exact exchange with random-phase correlation and a local short-range correction, evaluated once on r²SCAN's orbitals. That is for the whole cell of 96 sites at 500 eV, without the cores' correlation, at the one k-point (½, ½, 0).", "known_error": "It missed 5 measured barriers in oxides by 0.47 eV on average (at worst 1.16 too low). Another k-point moved its change by up to 0.24 eV in a test with a small gap, and by 0.03 or less in four others.", "barrier_eV": 2.79, "each_run_with_its_scf": ["113.5 minutes on 60 vCPUs, with 57 GiB", "78.3 minutes on 60 vCPUs, with 57 GiB"]}, {"method": "RPA+ on HSE06's orbitals", "program": "dft", "how": "HSE06's value, plus the change from HSE06 to exact exchange with random-phase correlation and a local short-range correction, evaluated once on HSE06's orbitals. That is for the whole cell of 96 sites at 500 eV, without the cores' correlation, at the one k-point (½, ½, 0).", "known_error": "It missed 5 measured barriers in oxides by 0.47 eV on average (at worst 1.16 too low). Other k-points moved its change by up to 0.05 eV in five hops in Si and Ge.", "barrier_eV": 2.83, "each_run_with_its_scf": ["115.9 minutes on 60 vCPUs, with 77 GiB", "112.7 minutes on 60 vCPUs, with 77 GiB"]}, {"method": "CCSD(T) embedded in RPA+", "program": "dft", "how": "The value in RPA+ on HSE06's orbitals, plus the change when coupled cluster with singles, doubles and perturbative triples replaces it for a region around the defect, in the same cell and at the same k-point. It keeps about 8 to 11 virtual natural orbitals for each occupied one, with an MP2 correction for more. The rest of the crystal stays in RPA+.", "known_error": "It missed 5 measured barriers in oxides by 0.46 eV on average (at worst 1.13 too low). A larger region or more virtual orbitals moved it by up to 0.03 eV in five simple closed-shell hops.", "why_null": "It wasn't run, since a region of whole shells, with all the nearest neighbours of the atoms that change, would have over about 33 occupied orbitals, the limit that was set for these machines' memory.", "barrier_eV": null}], "structures": {"about": "r²SCAN's places in the smaller cell, in Å, of the atoms near the change, at the minimum and then at the saddle, where like atoms are paired by nearness. The saddle needn't lie beside the minimum, so the arrows needn't show a single hop, and an atom's periodic image may be nearer to the guest than the place that is shown.", "unit_cell_ang": [[5.114, 0.0, 0.0], [0.0, 5.182, 0.0], [-0.871, 0.0, 5.223]], "supercell_ang": [[-1.741, 0.0, 10.446], [9.357, 0.0, 5.223], [-0.871, 10.363, 5.223]], "atoms": ["V 0.00 0.00 0.00 → 0.91 -0.23 1.49", "Hf 0.78 0.21 3.70 → 0.18 -0.06 4.46", "O 0.01 0.86 1.80 → -0.31 1.13 1.73", "O 1.85 -1.33 2.49 → 1.96 -1.51 2.49", "O -0.38 1.75 4.37 → -0.49 1.77 4.47", "O -0.99 -0.87 3.48 → -0.93 -1.02 3.16", "O -0.56 -1.71 0.85 → -0.40 -1.53 0.73", "O 0.54 1.72 -0.86 → 0.46 1.72 -0.84", "O -0.03 -0.85 -1.80 → 0.03 -0.96 -1.94", "O 1.43 -1.26 5.09 → 1.54 -1.34 5.21", "O -1.39 -1.74 6.07 → -1.07 -1.30 5.69", "O 2.35 1.35 2.68 → 2.18 1.21 2.57", "O 2.12 -1.15 -0.11 → 2.22 -1.19 -0.02", "O 1.95 1.25 5.27 → 1.81 1.22 5.37", "O -2.15 1.16 0.11 → -2.42 1.30 0.06", "Hf 1.89 0.26 -1.74 → 1.70 0.25 -1.56", "Hf -1.92 -0.25 1.73 → -1.90 -0.16 1.47", "Hf 3.42 -0.18 1.52 → 3.57 -0.18 1.54", "Hf 1.27 2.45 1.08 → 1.21 2.45 1.03", "Hf 1.22 -2.83 1.11 → 1.26 -2.95 1.10", "O 2.85 1.29 0.05 → 2.85 1.30 0.07", "O -0.78 0.88 6.97 → -0.80 0.91 7.00", "Hf -1.30 -2.44 -1.09 → -1.22 -2.36 -1.11", "O -2.87 -1.28 -0.05 → -2.81 -1.25 -0.12", "Hf 0.38 2.42 6.25 → 0.34 2.48 6.35", "Hf -1.25 2.83 -1.11 → -1.25 2.85 -1.11"]}, "run_times": ["r²SCAN single point, in the DFT code, 2 runs (97 atoms): 29 to 39 s each on 16 vCPUs (AMD EPYC).", "HSE06 single point, in the DFT code, 2 runs (97 atoms): 173 to 236 s each on 16 vCPUs (AMD EPYC).", "RPA+ single point on r²SCAN's orbitals, in the DFT code, 2 runs (97 atoms): 4,700 to 6,810 s each on 60 vCPUs (Intel Xeon).", "RPA+ single point on HSE06's orbitals, in the DFT code, 2 runs (97 atoms): 6,761 to 6,955 s each on 60 vCPUs (Intel Xeon)."]}